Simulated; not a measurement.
{"material": "amorphous Si₈₇O₇C₆ at 2.470 g/cm³", "nominal_atomic_percent": {"C": 6.0, "O": 7.0, "Si": 87.0}, "how_its_cells_were_made": "Learned potentials (NEPs) cooled 6 melts of about 100 atoms (starting temperature 2200 to 2400 K) at 4.8 to 21 K/ps, at the stated density. Of several coolings of each, the amorphous one of lowest energy was annealed by the learned potential PET-MAD. The amorphous ones were 3 from NEP89 and 3 from the NEP fitted to PBEsol. VASP, in r²SCAN+rVV10 without spin, then relaxed each glass's atoms at 0 K. Springs hindered gas molecules from forming while it was hot, and O from bonding to C or H. The density is an input. So fast a quench leaves far more dangling bonds than a real film has, and the composition may really crystallise or unmix.", "cell": "Number 5 of 6. One cell's values scatter about the glass's.", "atoms_in_the_cell": {"C": 6, "O": 7, "Si": 87}, "structure": {"method": "A learned potential's quench, last relaxed in r²SCAN+rVV10 by our DFT code.", "cubic_cell_side_angstrom": 12.088, "positions_angstrom": {"C": [[4.68, 8.75, 0.83], [3.93, 8.01, 10.35], [11.2, 4.8, 11.59], [0.7, 3.27, 1.72], [2.27, 10.49, 11.71], [7.13, 7.9, 10.96]], "O": [[4.71, 7.2, 5.29], [8.22, 10.77, 0.61], [7.26, 6.53, 4.98], [5.33, 3.37, 8.09], [7.34, 4.9, 9.06], [6.45, 8.04, 7.04], [5.85, 5.53, 6.92]], "Si": [[0.8, 2.14, 10.56], [10.39, 2.24, 3.77], [1.99, 8.45, 7.54], [5.62, 10.12, 3.68], [8.24, 0.04, 4.74], [6.98, 11.86, 0.75], [2.73, 6.17, 7.53], [10.57, 1.7, 9.62], [6.59, 4.33, 7.72], [11.75, 11.35, 6.43], [3.07, 8.73, 11.82], [10.65, 0.5, 0.75], [8.09, 6.76, 11.94], [4.68, 2.4, 10.87], [0.78, 5.27, 8.57], [11.15, 9.03, 2.44], [7.4, 5.6, 3.6], [9.75, 6.9, 7.51], [9.43, 8.37, 3.84], [5.36, 10.91, 10.97], [10.82, 11.62, 10.6], [10.96, 8.68, 0.19], [5.52, 5.41, 2.31], [0.33, 3.43, 7.2], [7.75, 1.28, 6.73], [2.92, 11.62, 1.07], [1.12, 4.07, 5.11], [7.75, 9.87, 4.47], [0.15, 6.06, 4.25], [0.39, 9.09, 5.95], [8.0, 9.12, 9.96], [0.49, 10.1, 11.24], [1.35, 0.26, 2.74], [5.14, 1.9, 2.84], [8.76, 6.85, 2.22], [0.81, 4.44, 10.74], [6.87, 1.47, 11.01], [8.21, 0.87, 9.1], [11.37, 11.3, 2.58], [2.66, 5.13, 11.98], [4.21, 8.31, 4.17], [11.28, 4.18, 1.27], [2.54, 3.59, 1.57], [0.58, 2.51, 3.42], [3.19, 10.38, 8.0], [2.83, 1.41, 9.79], [9.25, 10.15, 11.55], [10.85, 7.43, 5.52], [2.54, 11.52, 4.53], [9.0, 4.01, 4.42], [0.97, 7.79, 2.88], [4.05, 3.99, 3.38], [3.81, 1.73, 0.86], [2.15, 7.06, 1.04], [9.88, 3.78, 10.6], [8.99, 4.89, 8.63], [10.52, 0.05, 4.56], [6.6, 5.0, 0.29], [5.43, 11.0, 7.5], [5.0, 10.46, 1.45], [3.96, 6.47, 9.51], [10.4, 5.39, 3.03], [5.48, 8.52, 11.25], [7.1, 9.53, 6.66], [9.25, 2.13, 1.65], [9.03, 9.09, 7.92], [6.9, 11.05, 9.32], [4.28, 7.38, 2.03], [1.9, 11.95, 6.72], [4.22, 2.79, 6.94], [8.6, 3.49, 6.66], [0.42, 8.98, 9.18], [8.07, 3.24, 12.01], [10.85, 10.48, 8.38], [4.75, 4.77, 10.91], [2.18, 1.98, 7.63], [0.57, 1.67, 0.69], [3.34, 4.55, 5.63], [10.58, 1.99, 7.27], [11.35, 6.97, 9.14], [4.76, 0.1, 4.29], [2.11, 9.21, 4.34], [7.38, 1.13, 2.73], [3.17, 11.24, 10.22], [6.09, 6.85, 6.04], [10.43, 6.55, 11.28], [5.48, 0.93, 6.33]]}}, "density": {"method": "It's an input.", "g_per_cm3": 2.47}, "pressure": {"method": "The static pressure at that density, in r²SCAN+rVV10 by our DFT code.", "known_error": "It was within 1.5 GPa of VASP's in 19 films. It depends on the quench, and isn't a prediction of a deposited film's stress.", "gpa": 2.2}, "thermal_conductivity": {"method": "Calculated by the harmonic theory of Allen and Feldman, in r²SCAN+rVV10 without spin, by our plane-wave PAW DFT code. That relaxed the cell's atoms again at its volume, to 0.003 eV/Å, and found its force constants by perturbation theory, at 500 eV and the k-point (¼, ¼, ¼). They were interpolated to 4×4×4 wavevectors. The long-ranged forces of the Born charges are left out in this cell, where the filled and empty levels at that k-point, which may be a defect's, lie within 0.5 eV, and the levels there are smeared by 0.05 eV. A mode's diffusivity sums its couplings to the others by the heat flux, and we gave that sum's delta function a Gaussian's standard deviation of 1.2 meV, which is four spacings of the lower half of the modes. The modes have Bose–Einstein statistics, and the structure is frozen at every temperature. Anharmonicity, the long free paths of sound waves, any electrons' heat and a film's interfaces are left out.", "known_error": "It failed its check, and can read far too low. For 17 films of silicon nitride, silicon and carbon at room temperature, it gave a median 0.7 of the measured value, and 0.4 to 1.0 for eight in ten. It told them apart no better than one constant does. Hydrogenated silicon came out at a third of the measured value, and a bulk diamond-like carbon at under a tenth. Three carbon films read 0.8 to 1.5 at room temperature, and 0.4 to 0.9 at 100 K.", "cautions": ["Some of these results are doubtful; see the notes after them."], "at_300_k_w_per_m_k": 0.715, "along_x_y_and_z_at_300_k_w_per_m_k": [0.726, 0.74, 0.678], "by_temperature_w_per_m_k": {"100 K": 0.423, "150 K": 0.56, "200 K": 0.638, "250 K": 0.685, "300 K": 0.715, "400 K": 0.747, "500 K": 0.764, "600 K": 0.773}, "notes_on_the_results": {"cautions": ["In this cell, halving or doubling the Gaussian changes the value at 100 K by 10%."]}}, "run_times": ["r²SCAN+rVV10 relaxation, perturbation theory and Allen–Feldman sums in our DFT code (100 atoms): 662 s on 16 vCPUs (AMD EPYC)."]}